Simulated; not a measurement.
{"material": "amorphous Si₈₇Sr₁₃ oxide", "family": "silicate glasses and oxynitrides", "design": {"base": "Si", "second": "Sr", "second_percent": 13, "third": null, "third_percent": 0, "fourth": null, "fourth_percent": 0, "nitrogen": 0}, "nominal_atomic_percent": {"O": 65.16, "Si": 30.31, "Sr": 4.53}, "method": "One cell of this glass, which learned potentials quenched from the melt and DFT then relaxed. One cell's values scatter about the glass's. Springs kept the hot anions from pairing. So fast a quench leaves more disorder than a real glass has, and the composition may really crystallise or unmix. VASP then calculated the cells in r²SCAN+rVV10 at one k-point, without spin. A cell counts as relaxed if no force is over 0.15 eV/Å. A learned potential proposes how the ions follow a strain or a field, and directions in which it slides are pinned. That can leave one cell's modulus a fifth too high. The moduli are Voigt's averages, an upper bound. Neighbours are counted within 1.32 times the cation's usual distance to its three nearest anions, and their means are over the cations. The mean bond length averages each kind of bond's median. The formation energy is from the elements' crystals and molecules, whose runs had their own cutoff and k-meshes, with no correction. The electrons' responses are plain r²SCAN's. The spectrum is of independent electrons on a finer mesh, with the empty bands raised by HSE06's shift. Tauc's line is fitted where α is 30,000 to 200,000 per cm, and no gap is given where it ends well below the cells' lowest transitions. The index is at 633 nm, from ε∞ in a finite field, with that spectrum's dispersion.", "check_against_measurements": {"summary": "Against measurements on dense films and bulk glasses of oxides and oxynitrides, this method's mean error, and its root-mean-square error in a change, were: density 1% low and 5% (45 cases); Young's modulus 18% low and 21% (29 cases); index 1% high and 3% (34 cases); dielectric constant κ 3% low and 37% (76 cases); Tauc gap 13% low and 23% (31 cases, and 1 with no value). Over amorphous materials of all sorts, they were 1% high and 2% for 50 bond lengths, and 1% high and 13% for 53 coordination numbers. No formation energy or thermal conductivity was compared.", "properties": {"density": {"bar": "met", "least_change_taken_as_resolved": "12%"}, "Young's modulus": {"bar": "missed, with an error in a change of 21% (23% among films), against a bar of 11% and 64% for predicting no change", "least_change_taken_as_resolved": "26%"}, "refractive index": {"bar": "missed, with an error in a change of 4.1% among films, against a bar of 3.5% and 19% for predicting no change", "least_change_taken_as_resolved": "7%"}, "dielectric constant κ": {"bar": "missed, with an error in a change of 37% (45% among films), against a bar of 15% and 90% for predicting no change", "least_change_taken_as_resolved": "57%"}, "Tauc gap": {"bar": "missed, with an error in a change of 23%, against a bar of 9% and 39% for predicting no change", "least_change_taken_as_resolved": "26%"}, "mean bond length": {"bar": "missed, with an error in a change of 2.7% among films, against a bar of 2% and 22% for predicting no change", "least_change_taken_as_resolved": "4%"}, "mean coordination number": {"bar": "missed, with an error in a change of 13% (15% among films), against a bar of 10% and 69% for predicting no change", "least_change_taken_as_resolved": "17%"}}}, "atoms_in_the_cell": {"O": 64, "Si": 30, "Sr": 4}, "density_g_per_cm3": 2.603, "youngs_modulus_gpa": 64.301, "mean_coordination": 4.412, "mean_bond_length_angstrom": 1.848, "formation_energy_ev_per_atom": -2.981, "static_dielectric_constant": 5.376, "refractive_index": 1.518, "tauc_gap_ev": 6.87, "bulk_modulus_gpa": 50.495, "shear_modulus_gpa": 24.966, "electronic_dielectric_constant": 2.275, "hse06_gap_between_levels_at_gamma_ev": 5.625, "failures": [], "structure_from_the_learned_potential": {"cubic_cell_side_angstrom": 11.271, "positions_angstrom": {"O": [[9.593, 10.148, 7.026], [1.654, 2.707, 7.091], [9.52, 9.49, 2.034], [4.119, 6.589, 8.912], [5.482, 1.473, 2.292], [10.037, 0.303, 0.739], [5.303, 11.043, 7.366], [7.813, 8.43, 0.351], [0.157, 6.83, 10.134], [9.346, 0.141, 4.749], [5.589, 6.11, 3.014], [2.787, 10.313, 4.177], [6.993, 8.46, 2.807], [7.094, 3.973, 3.002], [0.18, 6.246, 1.749], [2.776, 8.289, 10.555], [4.627, 10.485, 1.283], [8.711, 2.13, 2.104], [4.504, 9.153, 5.783], [9.676, 4.452, 2.855], [4.522, 3.695, 3.048], [1.006, 1.131, 4.39], [2.562, 10.651, 6.828], [5.617, 4.457, 8.782], [9.109, 6.978, 2.948], [6.586, 6.499, 10.039], [6.105, 4.877, 5.198], [1.735, 7.704, 8.258], [4.262, 3.237, 6.833], [8.352, 5.172, 6.759], [2.723, 1.586, 2.499], [10.84, 4.239, 6.599], [10.117, 2.768, 11.27], [4.335, 8.351, 3.236], [3.57, 2.873, 9.326], [0.752, 10.843, 2.265], [3.121, 1.276, 5.504], [3.264, 0.429, 10.305], [3.822, 9.181, 8.371], [3.903, 2.662, 0.561], [6.196, 6.527, 7.324], [0.697, 4.544, 11.095], [7.764, 0.196, 8.375], [0.101, 2.097, 2.208], [10.516, 6.593, 7.738], [8.893, 2.747, 4.645], [9.533, 1.502, 6.961], [10.456, 0.197, 9.159], [5.935, 1.961, 8.417], [2.505, 3.896, 4.937], [9.724, 8.814, 4.786], [9.54, 5.727, 0.475], [1.346, 5.148, 8.285], [5.403, 7.58, 0.897], [5.457, 10.649, 3.827], [0.345, 9.414, 0.238], [10.14, 6.243, 5.165], [1.44, 2.116, 10.795], [5.902, 8.985, 9.905], [7.136, 1.234, 5.998], [7.658, 7.085, 5.177], [7.185, 10.764, 1.692], [0.506, 10.38, 5.554], [11.104, 3.169, 8.955]], "Si": [[11.162, 5.897, 0.126], [9.909, 5.579, 6.634], [10.183, 10.197, 5.515], [0.638, 6.579, 8.599], [5.673, 11.125, 2.28], [7.932, 9.292, 1.721], [5.739, 4.632, 3.609], [1.222, 1.036, 2.804], [3.063, 1.976, 10.585], [9.851, 5.884, 2.069], [8.515, 3.313, 3.163], [5.624, 7.621, 2.49], [2.93, 2.806, 5.995], [3.192, 7.892, 9.107], [4.276, 9.638, 4.268], [10.777, 10.236, 1.269], [10.039, 1.794, 1.26], [0.674, 3.775, 7.739], [4.812, 3.151, 8.334], [0.217, 3.116, 10.509], [4.137, 2.372, 2.145], [4.053, 10.044, 7.063], [8.713, 1.399, 5.57], [7.017, 5.896, 6.105], [6.55, 0.794, 7.455], [9.117, 7.366, 4.527], [6.425, 7.898, 10.884], [5.643, 6.065, 8.792], [9.407, 0.194, 8.016], [1.974, 11.27, 5.344]], "Sr": [[5.603, 11.135, 10.349], [2.636, 9.161, 1.356], [0.373, 3.688, 4.296], [1.265, 10.378, 9.393]]}}, "structure_relaxed_by_dft": {"cubic_cell_side_angstrom": 11.225, "positions_angstrom": {"O": [[9.693, 10.116, 6.995], [1.737, 2.589, 7.228], [9.514, 9.41, 2.104], [4.178, 6.693, 8.772], [5.418, 1.505, 2.267], [9.989, 0.275, 0.744], [5.178, 11.188, 7.426], [7.742, 8.463, 0.422], [0.162, 6.797, 10.008], [9.332, 0.112, 4.675], [5.516, 6.135, 3.161], [2.774, 10.34, 4.142], [6.943, 8.463, 2.887], [7.026, 4.005, 2.887], [0.121, 6.204, 1.728], [2.767, 8.182, 10.568], [4.853, 10.38, 1.256], [8.619, 2.142, 1.996], [4.447, 9.242, 5.839], [9.6, 4.438, 2.761], [4.441, 3.721, 3.048], [0.947, 1.211, 4.438], [2.447, 10.71, 6.83], [5.296, 4.382, 9.104], [8.954, 6.936, 2.895], [6.555, 6.431, 10.103], [6.137, 4.701, 5.194], [1.778, 7.709, 8.197], [4.272, 3.177, 6.94], [8.476, 4.968, 6.635], [2.65, 1.631, 2.56], [11.022, 4.201, 6.33], [10.037, 2.714, 11.12], [4.298, 8.387, 3.279], [3.883, 2.137, 9.342], [0.71, 10.842, 2.311], [3.146, 1.29, 5.446], [2.942, 0.201, 10.783], [3.727, 9.347, 8.456], [3.726, 2.682, 0.589], [6.304, 6.16, 7.419], [0.619, 4.52, 11.039], [7.729, 0.07, 8.242], [0.064, 2.149, 2.159], [10.577, 6.498, 7.572], [8.774, 2.724, 4.551], [9.452, 1.504, 6.882], [10.371, 0.302, 9.137], [6.245, 2.12, 8.267], [2.528, 3.939, 5.11], [9.611, 8.739, 4.782], [9.443, 5.789, 0.386], [1.452, 5.11, 8.195], [5.384, 7.507, 0.97], [5.439, 10.684, 3.857], [0.329, 9.341, 0.286], [10.15, 6.186, 5.001], [1.411, 2.193, 10.443], [5.836, 8.892, 9.882], [7.096, 1.127, 5.859], [7.633, 6.937, 5.222], [7.31, 10.813, 1.898], [0.529, 10.264, 5.378], [10.923, 3.346, 8.786]], "Si": [[11.08, 5.909, 0.071], [10.0, 5.465, 6.46], [10.164, 10.124, 5.441], [0.712, 6.534, 8.49], [5.751, 11.131, 2.316], [7.913, 9.287, 1.814], [5.703, 4.611, 3.609], [1.134, 1.094, 2.851], [2.966, 1.79, 10.649], [9.715, 5.878, 1.991], [8.439, 3.305, 3.079], [5.575, 7.622, 2.562], [2.951, 2.764, 6.076], [3.213, 7.93, 9.096], [4.253, 9.68, 4.292], [10.729, 10.181, 1.321], [9.967, 1.79, 1.194], [0.732, 3.756, 7.615], [4.885, 3.005, 8.406], [0.133, 3.146, 10.32], [4.061, 2.386, 2.159], [3.953, 10.151, 7.092], [8.674, 1.376, 5.465], [7.078, 5.673, 6.116], [6.572, 0.81, 7.363], [9.033, 7.295, 4.485], [6.383, 7.857, 10.911], [5.608, 5.953, 8.874], [9.373, 0.207, 7.947], [1.932, 0.045, 5.295]], "Sr": [[5.377, 11.037, 10.187], [2.684, 9.392, 1.277], [0.712, 4.212, 3.871], [1.098, 10.248, 9.364]]}}, "run_times": ["melt and quench on the learned potential PET-MAD-S 1.6 (with VASP's single points, to correct its pressure), 6 runs (98 to 101 atoms): 4,332 to 8,133 s each on 4 vCPUs (AMD EPYC, Intel Xeon).", "r²SCAN+rVV10 relaxation in VASP, 6 runs (98 to 101 atoms): 291 to 2,433 s each on 16 vCPUs (AMD EPYC).", "r²SCAN response to a field in VASP, 4 runs (98 to 101 atoms): 625 to 1,760 s each on 16 vCPUs (AMD EPYC, Intel Xeon).", "r²SCAN+rVV10 force constants in VASP, 4 runs (98 to 101 atoms): 450 to 749 s each on 16 vCPUs (AMD EPYC, Intel Xeon).", "r²SCAN+rVV10 elastic constants in VASP, 6 runs (98 to 101 atoms): 711 to 1,321 s each on 16 vCPUs (AMD EPYC, Intel Xeon).", "HSE06 levels in VASP, 4 runs (98 to 101 atoms): 166 to 218 s each on 16 vCPUs (AMD EPYC).", "r²SCAN optical spectrum in VASP, 4 runs (98 to 101 atoms): 502 to 785 s each on 16 vCPUs (AMD EPYC).", "r²SCAN response to a field in VASP (again, by damped steps, as the Born charges had missed their sum rule), 2 runs (98 to 101 atoms): 1,184 to 2,618 s each on 16 vCPUs (AMD EPYC, Intel Xeon)."]}